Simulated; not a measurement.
{"step": "NH* + O* → OH* + N*", "face": "Pt(111)", "about": "Part of a network of reactions for the thermal atomic layer deposition of Pt on itself. The slab was cut from the crystal at rev-vdW-DF2's lattice (a = 3.954 Å), and is 6.8 Å thick, with its lowest 50% of atoms held. In rev-vdW-DF2's tests of this slab with Cl, CO and an adatom, a finer k-mesh than the energies' moved an energy of adsorption by up to 0.02 eV (1.5%), a wider cell (where the site was the same) by 0.03 eV (1.7%), and more held layers by 0.04 eV (2.7%), where the percentages are of those energies' mean size.", "method": "Plane-wave PAW DFT in our DFT code. rev-vdW-DF2 made the structures and vibrations, from starts that learned potentials proposed, and r²SCAN+rVV10, optB88-vdW and RPBE are single points on those structures. optB88-vdW is close kin to rev-vdW-DF2, so their agreement shows little, and RPBE has no dispersion, so it binds large fragments too weakly. A star marks what is adsorbed. Each fragment is alone in its cell on a clean face, where a film that grows is crowded and rough. Energies are electronic, with no zero-point energy unless they say so. The slab is Pt76, with its lowest 38 atoms held, in a cell of 1.29 nm² by 22.5 Å, with a dipole correction. Its k-mesh is 2×2 shifted for structures and 3×3 shifted for energies, which are extrapolated from a Gaussian smearing of 0.2 eV. Each energy had a search for lower electronic states. rev-vdW-DF2's also tested for a magnet, and the other methods have spin only where it found one. Wavenumbers are with the slab held still, so by the reduced mass the stretch of a bond to one of its atoms is too low, by up to about half where that atom is much the lighter. Reactants and products are each at their lowest found, and apart, from runs that aren't among those timed here. Atoms count as bonded within 1.22 times the sum of their covalent radii plus 0.1 Å, and hollows of different stacking aren't told apart.", "search": "The learned potential PET-MAD began 18 scans and 40 guesses with the bonds half made, and refined the lowest, which it also tried at 24 other places. Another learned potential climbed from 32 copies of the lowest tops. DFT tried 2 of the lowest paths, and a lower one may exist. Moves between sites and conformers are taken to be faster than the step. One calculator jumped between all these structures, which is the likely cause of any warning on its trajectory's energy.", "known_errors": ["Against 15 barriers of small molecules on Ru, Rh, Ir and NiAl, derived from measurements (three are those of functionals that match molecular beams, one of them RPBE), the mean absolute error was 0.41 eV (46% of the mean size) in rev-vdW-DF2, 0.50 (55%) in r²SCAN+rVV10, 0.35 (39%) in optB88-vdW and 0.16 (18%) in RPBE. On average rev-vdW-DF2 put the 7 from the gas 0.56 eV (77%) too low, the 5 splittings on the surface 0.29 eV (31%) too low and the 3 recombinations 0.28 eV (22%) too high. In rev-vdW-DF2, 29 differences between them of over 0.2 eV (0.87 on average) were 58% off, and 86% had the right sign. So rev-vdW-DF2 missed our pass mark (0.2 eV and 25%, with differences under 50% off and 85% right in sign). RPBE met it. Trends between faces are barely tested. No measured case had a halogen, a precursor or a large ligand, or was on Mo or a silicide.", "A random 162 steps were searched again on PET-MAD alone, about three times as hard and from another seed. In rev-vdW-DF2 its top was over 0.1 eV lower (about 14% of a typical barrier) in 24, and that much higher in 11. Only 10 of the lower ones were converged saddles that lead to the products, and those were at most 0.5 eV lower.", "As a test of the program alone, VASP made r²SCAN+rVV10 single points on the same structures for 1099 steps of smaller fragments without spin. Its barriers differed from our DFT code's by a mean 0.004 eV (0.6% of their mean size), and by at most 0.03."], "outcome": "The top is a saddle that was converged on DFT's forces, with a negative curvature along its mode. DFT relaxations from its two sides gave the structures before and after it. Those could stop at 0.05 eV/Å, so either may be a shelf and no true minimum.", "top_above_the_reactants_eV": {"rev-vdW-DF2": 1.56, "r²SCAN+rVV10": 1.74, "optB88-vdW": 1.59, "RPBE": 1.51, "range": "0.23 eV, 14% of their mean size (0.18 eV without RPBE)"}, "reaction_energy_eV": {"rev-vdW-DF2": 0.38, "r²SCAN+rVV10": 0.43, "optB88-vdW": 0.38, "RPBE": 0.27, "range": "0.16 eV, 44% of their mean size (0.05 eV without RPBE)", "signs": "agree"}, "rates": {"about": "By transition-state theory, at kT/h over the highest in free energy of the top and the two sides, with no tunnelling, diffusion or count of equivalent paths. Where two fragments meet, a constant is per site, and is to be multiplied by both coverages. The adsorbate's atoms vibrate harmonically on a rigid slab, with imaginary modes and those under 50 cm⁻¹ raised to that, which understates the entropy of what is loosely bound.", "°C": [200, 300, 400], "forward": {"rev-vdW-DF2_zero_point_change_to_the_top_eV": -0.14, "rev-vdW-DF2_prefactor_over_the_top_at_300_°C_per_s": "1.3e+13", "log10_rate_constant_per_s": {"rev-vdW-DF2": [-2.1, 0.6, 2.5], "r²SCAN+rVV10": [-4.0, -1.0, 1.2], "optB88-vdW": [-2.3, 0.4, 2.3], "RPBE": [-1.5, 1.1, 2.9], "range": [2.5, 2.1, 1.7], "range_without_RPBE": [1.9, 1.6, 1.3]}}, "backward": {"rev-vdW-DF2_zero_point_change_to_the_top_eV": -0.12, "rev-vdW-DF2_prefactor_over_the_top_at_300_°C_per_s": "4.7e+12", "log10_rate_constant_per_s": {"rev-vdW-DF2": [1.2, 3.3, 4.7], "r²SCAN+rVV10": [0.0, 2.2, 3.8], "optB88-vdW": [1.0, 3.1, 4.5], "RPBE": [0.7, 2.8, 4.3], "range": [1.2, 1.1, 0.9], "range_without_RPBE": [1.2, 1.1, 0.9]}}}, "in_rev-vdW-DF2": {"apart": {"NH*": "N to 3 Pt", "O*": "O to 3 Pt", "N*": "N to 3 Pt", "OH*": "O to 2 Pt"}, "along_the_path": {"before": {"eV_against_the_top_on_the_structures_mesh": -1.34, "parting_N1–H2_Å": 1.03, "forming_H2–O3_Å": 3.13, "bonded": "N to 3 Pt; O to 3 Pt"}, "top": {"eV_against_the_top_on_the_structures_mesh": 0.0, "parting_N1–H2_Å": 1.23, "forming_H2–O3_Å": 1.35, "bonded": "N to 3 Pt; O to 2 Pt"}, "after": {"eV_against_the_top_on_the_structures_mesh": -1.1, "parting_N1–H2_Å": 2.77, "forming_H2–O3_Å": 0.98, "bonded": "N to 3 Pt; O to 1 Pt"}}, "at_the_top": {"bonds_to_the_slab_Å": {"N1–Pt(s)": [1.98, 2.0, 2.05], "O3–Pt(s)": [2.04, 2.13]}, "own_bonds_Å": {"N1–H2": 1.23}, "bader_charge_e": -1.04, "bader_charges_e": {"N1": -0.78, "H2": 0.51, "O3": -0.76}, "work_function_eV": {"clean": 5.95, "with_it": 5.93}, "d_band_centre_of_the_bonded_atoms_when_clean_eV": -2.18, "largest_move_of_a_slab_atom_Å": 0.24, "wavenumbers_cm-1": "1450i 253 310 409 445 492 636 1160 1624", "structure_Å": "N1 0.00 0.00 1.05; H2 -0.97 0.17 1.79; O3 -2.19 0.70 1.55; Pt(s) -0.59 -1.57 0.01; Pt(s) -0.94 1.51 0.03; Pt(s) 1.78 0.26 0.19; Pt(s) -3.16 -0.38 0.12"}}, "run_times": ["a search for a fragment's poses with the learned potential PET-MAD (78 atoms): 82 s on 16 vCPUs (AMD EPYC).", "a search for a step's saddles with the learned potential PET-MAD (79 atoms): 563 s on 16 vCPUs (Intel Xeon).", "rev-vdW-DF2 search for a saddle and its ends in our DFT code, with the learned potential PET-MAD choosing the steps (79 atoms): 1,333 s on 16 vCPUs (AMD EPYC).", "rev-vdW-DF2 relaxation of a slab in our DFT code (76 atoms): 85 s on 16 vCPUs (Intel Xeon).", "rev-vdW-DF2 single point on a slab in our DFT code, with a search for lower electronic states, 3 runs (76 to 79 atoms): 46 to 678 s each on 16 vCPUs (AMD EPYC, Intel Xeon).", "r²SCAN+rVV10 single point on a slab in our DFT code, with a search for lower electronic states, 2 runs (76 to 79 atoms): 165 to 208 s each on 16 vCPUs (AMD EPYC).", "optB88-vdW single point on a slab in our DFT code, with a search for lower electronic states, 2 runs (76 to 79 atoms): 71 to 98 s each on 16 vCPUs (AMD EPYC).", "RPBE single point on a slab in our DFT code, with a search for lower electronic states, 2 runs (76 to 79 atoms): 72 to 78 s each on 16 vCPUs (AMD EPYC).", "searches for saddles and their ends with a learned potential, and not DFT (79 atoms): 13 s on one shared H100.", "rev-vdW-DF2 force constants of an adsorbate by finite differences in our DFT code (79 atoms): 438 s on 16 vCPUs (AMD EPYC)."]}